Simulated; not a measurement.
{"material": "GaN with Sc on 25% of the cation sites, as a (0001) film at +2% biaxial strain", "series": ["GaN with n Sc on cation sites, in a cell of 48 formula units, as a film at +2% strain: the number n changes", "GaN with 12 Sc on cation sites, in a cell of 48 formula units, as a film: the strain changes"], "method": "Plane-wave PAW DFT in our DFT code, with static nuclei, in a neutral periodic cell of 48 formula units, Ga36Sc12N48. Structures were searched with the learned potential PET-MAD, which also proposed the steps, and relaxed on r²SCAN+rVV10's forces at the k-point (¼, ¼, ¼). Values in r²SCAN, PBEsol and LDA are each relaxed again in that functional, on its own lattice, and HSE06's are single points on the r²SCAN+rVV10 structures. Energies, gaps and charges are taken on four k-points that include Γ, after a search for lower electronic states, which also tries spin in the main method, and in the others if the gap is narrow. A gap is between the last filled and the first empty level there, a defect's included. The smooth cutoff is centred at 570 eV, or 510 eV in HSE06. The film is a bulk cell with no surfaces, whose plane is held at this strain from the same composition's stress-free wurtzite phase (positive is tensile). Its height is free. The cations are in one fixed quasi-random arrangement. Coordinations are Hoppe's effective ones, with their weighted bond lengths. The dopants' and vacancies' sites aren't searched again in the reversed state, so it can differ in energy. Uniform reversal is a climbing elastic band on which the columns of atoms along c are held in step. The atoms are otherwise free. A barrier is its top over the starting state. That top wasn't tested for a second unstable direction, so a lower way may lie beside it. The polarisation is half the charge that a reversal moves along c, by Berry phases. Those phases, and the images' and the reversed state's energies, are at (¼, ¼, ¼). The steepest slope is the field along c at which the band's own path would run downhill throughout. Nothing is relaxed in a field, so it only estimates the intrinsic coercive field. Real films switch by nuclei and moving walls, at lower fields. The free path holds no atoms, and its barrier depends on the cell's size. It was searched with PET-MAD, on which its way between the saddles rests. The other methods have only the saddle that is highest in the main one.", "known_errors": ["The checks against measurements give mean differences, for r²SCAN+rVV10 unless another method is named. Our marks were set beforehand. A value's is in brackets, and changes between compositions or stresses have to be within 50% of their size, with 80% going the right way.", "The polarisation, against the remanent one of AlScN, AlBN, AlYN, AlGdN, GaScN and ZnMgO films: 7% off on 15 values (mark 10%); the changes are 37% off; 6 of 6 go the right way. This met our marks.", "The steepest slope of a uniform reversal's energy against its polarisation, in stress-free cells, against alloy films' coercive fields: 4.0 times as large on 9 values (mark 50%). This missed our marks. In clamped AlScN it's 6 times. Films switch by nuclei and moving walls.", "That slope's relative changes, against those of coercive fields: the changes are 39% off; 12 of 14 go the right way. This met our marks.", "Barriers have no measured values. Other dopants weren't checked, nor the effects of vacancies.", "VASP's r²SCAN+rVV10 differs by 1% on 6 barriers (of 228 meV per formula unit on average).", "In undoped crystals, on 24 barriers (of 409 meV per formula unit on average), the differences from the RPA are 3% for r²SCAN+rVV10, 4% for r²SCAN, 8% for PBEsol, 4% for LDA and 2% for HSE06.", "The free path is searched twice, the second time harder, and the lower sound one is kept. ", "Our DFT code warns that the Berry phases' mesh is coarse, but 2×2×4 k-points changed 7 polarisations by 0.2% at most.", "Another quasi-random arrangement of the dopants changed 12 uniform barriers by 4% on average, and 19 meV per formula unit at most."], "starting_state": {"r²SCAN+rVV10": {"a_A": 3.332, "c_A": 5.096, "c_over_a": 1.529, "mean_u": 0.3919, "least_and_most_buckling_of_a_column_A": [0.4, 0.6], "volume_per_cation_site_A3": 24.5, "by_element": {"Ga": {"coordination": 4.0, "bond_A": 1.971, "bader_charge_e": 1.64}, "Sc": {"coordination": 4.0, "bond_A": 2.095, "bader_charge_e": 1.91}, "N": {"coordination": 3.9, "bond_A": 1.995, "bader_charge_e": -1.71}}, "mean_stress_in_the_plane_GPa": 6.3}, "gap_eV": {"r²SCAN+rVV10": 2.51, "HSE06": 3.33}}, "uniform_reversal": {"by the layered hexagonal structure": {"motion": "Each buckled layer flattens, and buckles the other way.", "barrier_meV_per_formula_unit": {"r²SCAN+rVV10": 282.1, "r²SCAN": 288.3, "PBEsol": 262.9, "LDA": 270.0, "HSE06": 293.0}, "polarisation_uC_per_cm2": {"r²SCAN+rVV10": 111.6, "r²SCAN": 111.8, "PBEsol": 111.7, "LDA": 113.3}, "steepest_slope_as_a_field_there_and_back_MV_per_cm": {"r²SCAN+rVV10": [23.6, 23.6], "r²SCAN": [23.9, 23.9], "PBEsol": [21.9, 21.9], "LDA": [22.9, 22.9]}, "reversed_state's_energy_meV_per_formula_unit": {"r²SCAN+rVV10": 2.6, "r²SCAN": 2.5, "PBEsol": 2.1, "LDA": 2.4}, "r²SCAN+rVV10": {"anions'_mean_travel_against_the_cations_A": 1.104, "effective_charge_of_an_anion_over_that_travel_e": -3.09, "images": {"charge_switched_uC_per_cm2": [0.0, 7.6, 19.5, 37.2, 59.5, 84.8, 111.7, 137.9, 163.2, 185.4, 203.2, 215.4, 223.1], "energy_meV_per_formula_unit": [0.0, 12.8, 49.8, 110.6, 188.2, 255.6, 282.1, 256.7, 190.4, 113.3, 52.3, 15.2, 2.6], "largest_force_left_eV_per_A": 0.03}}, "top": {"r²SCAN+rVV10": {"a_A": 3.332, "c_A": 4.727, "c_over_a": 1.419, "mean_u": 0.5003, "least_and_most_buckling_of_a_column_A": [0.0, 0.0], "volume_per_cation_site_A3": 22.73, "by_element": {"Ga": {"coordination": 3.3, "bond_A": 1.91, "bader_charge_e": 1.69}, "Sc": {"coordination": 4.3, "bond_A": 2.081, "bader_charge_e": 1.89}, "N": {"coordination": 3.4, "bond_A": 1.946, "bader_charge_e": -1.74}}, "mean_stress_in_the_plane_GPa": -10.1}, "gap_eV": {"r²SCAN+rVV10": 2.21, "HSE06": 2.99}}}}, "lowest_free_path_found": {"search": "PET-MAD relaxed 10 paths, towards 1 reversed state. The one that was kept, by its r²SCAN+rVV10 top, began as the route by the layered hexagonal structure, taken by single columns. It has 17 high summits in PET-MAD, of which r²SCAN+rVV10 refined 2.", "barrier_meV_per_formula_unit": {"r²SCAN+rVV10": 83.7, "r²SCAN": 80.3, "PBEsol": 78.5, "LDA": 82.9, "HSE06": 79.6}, "r²SCAN+rVV10": {"barrier_eV_per_cell": 4.02, "barrier_over_the_lowest_uniform_one": 0.3, "columns_at_the_top": {"under a fifth of the way": 15, "on their way": 1, "over four fifths of the way": 8}}, "top": {"r²SCAN+rVV10": {"a_A": 3.332, "c_A": 5.124, "c_over_a": 1.538, "mean_u": 0.4687, "least_and_most_buckling_of_a_column_A": [-0.61, 0.62], "volume_per_cation_site_A3": 24.64, "by_element": {"Ga": {"coordination": 3.9, "bond_A": 1.961, "bader_charge_e": 1.65}, "Sc": {"coordination": 4.0, "bond_A": 2.094, "bader_charge_e": 1.91}, "N": {"coordination": 3.9, "bond_A": 1.987, "bader_charge_e": -1.71}}, "mean_stress_in_the_plane_GPa": 3.9}, "gap_eV": {"r²SCAN+rVV10": 2.35, "HSE06": 3.15}}}, "changes": {"from": "GaN with Sc on 25% of the cation sites, as a (0001) film at 0% biaxial strain", "the barrier to uniform reversal by the layered hexagonal structure, in meV per formula unit": {"r²SCAN+rVV10": -103.0, "r²SCAN": -97.3, "PBEsol": -100.0, "LDA": -106.6, "HSE06": -99.1, "methods_agree_on_the_sign": "yes"}, "the barrier on the lowest free path found, in meV per formula unit": {"r²SCAN+rVV10": -13.4, "r²SCAN": -11.7, "PBEsol": -11.7, "LDA": -13.3, "HSE06": -10.5, "methods_agree_on_the_sign": "yes"}, "the polarisation that reverses by the layered hexagonal structure, in μC/cm²": {"r²SCAN+rVV10": -9.7, "r²SCAN": -9.3, "PBEsol": -9.8, "LDA": -10.3, "methods_agree_on_the_sign": "yes"}}, "r²SCAN+rVV10_structure_at_the_top_by_the_layered_hexagonal_structure": {"cell_A": [[9.997, 0.0, 0.0], [0.0, 11.543, 0.0], [0.0, 0.0, 9.454]], "fractional_positions": {"Ga": "0.9962 0.0070 0.9721; 0.1594 0.2545 0.9651; 0.0010 0.1648 0.2271; 0.1662 0.4126 0.2282; 0.9956 0.9995 0.4733; 0.1595 0.2491 0.4794; 0.9920 0.1691 0.7185; 0.1565 0.4190 0.7157; 0.9988 0.4973 0.9779; 0.0041 0.6699 0.2221; 0.1624 0.9209 0.2197; 0.9951 0.5010 0.4676; 0.1614 0.7514 0.4731; 0.9953 0.6664 0.7236; 0.1599 0.9185 0.7252; 0.3292 0.1701 0.2208; 0.4975 0.4085 0.2264; 0.5058 0.2462 0.4802; 0.3315 0.4974 0.9695; 0.5034 0.7427 0.9725; 0.5007 0.9212 0.2197; 0.5050 0.7514 0.4728; 0.5052 0.9151 0.7258; 0.8372 0.2530 0.9771; 0.6679 0.1617 0.2174; 0.6710 0.9987 0.4733; 0.8309 0.2479 0.4692; 0.6738 0.1640 0.7314; 0.8370 0.4178 0.7214; 0.6696 0.5030 0.9756; 0.8349 0.7476 0.9771; 0.8382 0.9185 0.2235; 0.6703 0.4990 0.4709; 0.8361 0.7511 0.4685; 0.6772 0.6708 0.7201; 0.8367 0.9164 0.7222", "Sc": "0.1582 0.7511 0.9713; 0.3304 0.9996 0.9725; 0.5032 0.2532 0.9736; 0.3335 0.9979 0.4723; 0.3282 0.1701 0.7231; 0.5087 0.4190 0.7216; 0.3334 0.6658 0.2231; 0.3300 0.4936 0.4731; 0.3337 0.6701 0.7204; 0.6733 0.9937 0.9730; 0.8343 0.4137 0.2250; 0.6684 0.6688 0.2262", "N": "0.0000 0.0028 0.2237; 0.1639 0.2482 0.2246; 0.9968 0.1639 0.4737; 0.1512 0.4114 0.4700; 0.9974 0.0046 0.7220; 0.1498 0.2566 0.7205; 0.9976 0.1707 0.9723; 0.1654 0.4186 0.9743; 0.0100 0.5061 0.2231; 0.1626 0.7579 0.2138; 0.0002 0.6653 0.4729; 0.1553 0.9134 0.4721; 0.9966 0.5029 0.7226; 0.1553 0.7546 0.7310; 0.9888 0.6581 0.9732; 0.1543 0.9248 0.9729; 0.3320 0.0041 0.2242; 0.4993 0.2440 0.2182; 0.3326 0.1764 0.4825; 0.5120 0.4098 0.4836; 0.3330 0.9907 0.7215; 0.5118 0.2439 0.7351; 0.3220 0.1744 0.9621; 0.5014 0.4277 0.9641; 0.3341 0.4871 0.2337; 0.4990 0.7609 0.2265; 0.3317 0.6749 0.4729; 0.5112 0.9145 0.4747; 0.3231 0.4948 0.7094; 0.5146 0.7514 0.7191; 0.3383 0.6608 0.9715; 0.4994 0.9038 0.9712; 0.6689 0.9973 0.2176; 0.8336 0.2392 0.2301; 0.6671 0.1622 0.4709; 0.8330 0.4152 0.4667; 0.6714 0.9993 0.7292; 0.8309 0.2536 0.7166; 0.6801 0.1686 0.9779; 0.8334 0.4162 0.9799; 0.6547 0.4931 0.2222; 0.8448 0.7557 0.2295; 0.6697 0.6646 0.4666; 0.8331 0.9164 0.4726; 0.6826 0.5093 0.7247; 0.8370 0.7538 0.7165; 0.6709 0.6672 0.9801; 0.8464 0.9087 0.9734"}}, "run_times": ["one route's r²SCAN+rVV10 relaxations and elastic bands in our DFT code, with starts and steps from PET-MAD (96 atoms): 602 s on 8 vCPUs (AMD EPYC).", "a search for paths with PET-MAD, and its r²SCAN+rVV10 saddles in our DFT code, 2 runs (96 atoms): 3,309 to 8,236 s each on 8 vCPUs (AMD EPYC, Intel Xeon).", "r²SCAN+rVV10 single points in our DFT code, with a search for lower electronic states and Bader charges (96 atoms): 537 s on 8 vCPUs (AMD EPYC).", "the phases, bands and saddle relaxed again in r²SCAN, in our DFT code, with steps from PET-MAD (96 atoms): 977 s on 8 vCPUs (Intel Xeon).", "r²SCAN single points in our DFT code, with a search for lower electronic states (96 atoms): 330 s on 8 vCPUs (AMD EPYC).", "the phases, bands and saddle relaxed again in PBEsol, in our DFT code, with steps from PET-MAD (96 atoms): 377 s on 8 vCPUs (AMD EPYC).", "PBEsol single points in our DFT code, with a search for lower electronic states (96 atoms): 71 s on 8 vCPUs (AMD EPYC).", "the phases, bands and saddle relaxed again in LDA, in our DFT code, with steps from PET-MAD (96 atoms): 423 s on 8 vCPUs (AMD EPYC).", "LDA single points in our DFT code, with a search for lower electronic states (96 atoms): 64 s on 8 vCPUs (AMD EPYC).", "HSE06 single points in our DFT code, with a search for lower electronic states (96 atoms): 824 s on 16 vCPUs (AMD EPYC).", "r²SCAN+rVV10 single points in our DFT code, with a search for lower electronic states and Berry phases (96 atoms): 909 s on 8 vCPUs (Intel Xeon).", "r²SCAN single points in our DFT code, with a search for lower electronic states and Berry phases (96 atoms): 520 s on 8 vCPUs (AMD EPYC).", "PBEsol single points in our DFT code, with a search for lower electronic states and Berry phases (96 atoms): 160 s on 8 vCPUs (Intel Xeon).", "LDA single points in our DFT code, with a search for lower electronic states and Berry phases (96 atoms): 139 s on 8 vCPUs (Intel Xeon)."]}